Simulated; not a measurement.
{"formula": "MnVO4", "space_group": "C2/m", "property": "magnetic ground state among collinear orders", "method": {"name": "r²SCAN+U (U = 1.7 eV on Mn and 1 eV on V)", "program": "dft", "known_error": "On oxides and halides with a U in our tests, it told rightly whether a magnet has a net moment or is an antiferromagnet in 158 of 184, missed measured ordered moments by 0.3 μB on average, and gave an order to 10 of 11 that really have none. Its competing phases and elements may have used any of our builds. Put on one zero, their energies agreed within 0.13 meV per atom in nine of ten, but about one magnetic run in fifty ended in another state."}, "notes": ["The moments are spins alone, and a site's is that within a sphere whose radius is about 0.4 of its atom's shortest bond.", "A label such as O1 counts that element's sites, in the structure's order.", "In our tests on oxides, the gap in r²SCAN with a U missed measured ones by 0.5 eV on average, and was about as often too wide as too narrow."], "caution": "Some of these results are doubtful; see the notes after them.", "values": {"magnetic_order": "antiferromagnetic", "kind_of_order_is_decided_in_this_method": true, "net_moment_μB_per_formula_unit": 0.0, "site_moments_μB": {"Mn": [3.29, -3.29], "V": [0.1, -0.1], "O1": [0.03, -0.03], "O3": [0.03, -0.03]}, "list_of_orders": [{"order": "the ground state's order (spins opposed in all of the Mn–Mn pairs at 3.25 Å, none at 3.69 Å, none at 4.96 Å and none at 5.37 Å)", "energy_meV_per_magnetic_atom": -2.8}, {"order": "spins opposed in all of the Mn–Mn pairs at 3.25 Å, none at 3.69 Å, all at 4.96 Å and none at 5.37 Å", "energy_meV_per_magnetic_atom": -1.8}, {"order": "spins opposed in none of the Mn–Mn pairs at 3.25 Å, none at 3.69 Å, all at 4.96 Å and none at 5.37 Å", "energy_meV_per_magnetic_atom": -1.2}, {"order": "parallel spins", "energy_meV_per_magnetic_atom": 0}, {"order": "spins opposed in half of the Mn–Mn pairs at 3.25 Å, all at 3.69 Å, half at 4.96 Å and none at 5.37 Å", "energy_meV_per_magnetic_atom": 14.6}]}, "structure": {"cell": {"a": 11.567, "b": 3.694, "c": 6.96, "beta": 106.25}, "sites": [["Mn", "4i", 0.2046, 0, 0.3011], ["V", "4i", 0.1021, 0, 0.7422], ["O", "4i", 0.0507, 0, 0.3485], ["O", "4i", 0.1324, 0, 0.9835], ["O", "4i", 0.2596, 0, 0.6657], ["O", "4i", 0.3696, 0, 0.3002]], "relaxed_in": "r²SCAN+U (U = 1.7 eV on Mn and 1 eV on V)", "starting_structure": "a calculated one from the Alexandria database"}, "ground_state": {"method": "r²SCAN+U", "program": "dft", "energy_above_hull_meV_per_atom": 18}, "notes_on_the_results": {"notes": ["By their coarse meshes of k-points, the list's energies can be several meV off.", "Another structure of this formula, one from the Materials Project in space group Imma, lies 13 meV per atom below the crystal.", "Spins are opposed in all of the Mn–Mn pairs at 3.25 Å and in none at 3.69 Å. The spins form (001) layers 2.7 to 4.0 Å apart, two up and two down. The pairs that O bridges at over 140° are Mn–O–Mn at 3.69 Å (155°), all parallel.", "This is the lowest state found from 13 collinear starts. The list's distances and energies, per Mn, are from rougher runs with fewer k-points, on the structure relaxed from parallel spins. With the full k-points, and relaxed only where that promised a gain, this state lies 2.7 meV per Mn below parallel spins. Relaxing this order promised next to no gain, so its structure is the one to which the parallel start relaxed. The list leaves out further states, from +0.6 up.", "The electrons with a U may settle in several states, and this is the lowest that a search found in this cell."]}}